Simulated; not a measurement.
{"formula": "BeS", "space_group": "F-43m", "property": "surface energy and band edges", "of": {"face": "(1 1 0)", "termination": "BeS, with BeS at 1.72 Å beneath it as cut"}, "method": {"name": "r²SCAN on a slab, with HSE06 for the band edges that are marked so", "program": "dft", "known_error": "In our tests on ten faces, ionisation energies were on average 0.4 eV off in HSE06 and 0.8 in r²SCAN, and up to 1.1 and 1.7 too low (MgO), and seven faces' affinities 0.3 and 0.4 eV off on average, and up to 0.9 and 1.2; the surface energy is untested."}, "notes": ["The band edges are the crystal's own, and leave out the face's states in the gap.", "The cut breaks 11.9 Be–S (2.11 Å) bonds per nm², for the two new faces together.", "The slab is bare and stoichiometric. A learned potential (PET-OMat) chose its cut and starting positions, from which r²SCAN relaxed it, with its middle held. A reconstruction may have been missed.", "The remaining notes are on the crystal's structure and ground state.", "The gap in r²SCAN is typically 20 to 30% too narrow, by our tests."], "values": {"surface_energy_J_per_m2": 0.71, "ionisation_energy_eV": 6.71, "electron_affinity_eV": 3.12, "ionisation_energy_hse06_eV": 7.08, "electron_affinity_hse06_eV": 2.99, "gap_at_face_eV": 3.32, "empty_surface_states_below_conduction_bottom_eV": 0.27, "tensile_surface_stress_averaged_over_directions_N_per_m": 0.4, "outer_atoms_move_out_from_slab_middle_A": {"Be": -0.38, "S": 0.09}}, "structure": {"cell": {"a": 4.869}, "sites": [["Be", "4a", 0, 0, 0], ["S", "4c", 0.25, 0.25, 0.25]], "relaxed_in": "r²SCAN", "starting_structure": "a measured one from the Crystallography Open Database", "slab": {"atoms": 24, "thickness_A": 20.7, "surface_cell": {"a": 3.44, "b": 4.87, "gamma": 90.0}}}, "ground_state": {"method": "r²SCAN", "program": "dft", "energy_above_hull_meV_per_atom": 0, "magnetic_order": "none"}, "run_times": {"this_property": ["The learned potential PET-OMat, first guess at the structure, which DFT may not use (2 atoms): 10 s on 4 vCPUs (AMD EPYC).", "The learned potential PET-OMat, screening and relaxations of candidate slabs, 3 runs (at most 128 atoms): from 36 s (1 face) to 89 s (7 faces) on 16 vCPUs, summing to 2.8 min.", "r²SCAN relaxation in a fixed cell (18 atoms, 20 k-points, cell with vacuum, 3 steps): 36 s on 4 vCPUs (Intel Xeon).", "r²SCAN relaxation in a fixed cell, 3 runs (cell with vacuum): from 21 s (24 atoms, 20 k-points, 4 steps) to 2.1 min (84 atoms, 6 k-points, 4 steps) on 16 vCPUs (AMD EPYC), summing to 4.5 min.", "r²SCAN single point, 6 runs: from 1 s (2 atoms, 396 k-points) to 24 s (24 atoms, 30 k-points, cell with vacuum) on 4 vCPUs, summing to 45 s.", "r²SCAN single point, 7 runs: from 9 s (2 atoms, 7,552 k-points) to 2.3 min (38 atoms, 128 k-points, cell with vacuum) on 16 vCPUs (AMD EPYC), summing to 5.8 min.", "r²SCAN single point with band energies, 2 runs (cell with vacuum): 19 s (24 atoms, 30 k-points, bands at 37 k-points) and 2.5 min (84 atoms, 9 k-points, bands at 17 k-points) on 16 vCPUs.", "r²SCAN single point with band energies (2 atoms, 6×6×6 k-mesh, bands at 1 k-point): 1 s on 4 vCPUs (AMD EPYC).", "HSE06 single point with band energies (2 atoms, 6×6×6 k-mesh, bands at 2 k-points): 3 s on 16 vCPUs (Intel Xeon).", "HSE06 single point, 2 runs (cell with vacuum): 29 s (18 atoms, 12 k-points) and 5.0 min (60 atoms, 4 k-points) on 16 vCPUs (AMD EPYC).", "Together these used 5.8 vCPU-hours.", "These runs were for 3 cuts of its faces together."]}}